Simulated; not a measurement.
{"formula": "NiGeF6", "space_group": "R-3", "property": "phonon spectrum", "method": {"name": "harmonic phonons by finite displacements in r²SCAN+U", "program": "The DFT code for the forces and phonopy 4.13 for the interpolation, with our own scripts for the force constants and sums", "known_error": "In our tests of r²SCAN on magnetic insulators, mostly with a U, the highest optical frequency at Γ, without any longitudinal shift, was typically 1% from the measured one and at worst 35% (17 crystals), and the entropy, which lacks the spins' part, up to 22% too low (4)."}, "notes": ["The force constants are from frozen waves at 4 distinct wavevectors, on a superlattice that is at least 9 Å across.", "The LO–TO splitting is from Born charges and ε∞ found by perturbation theory with PBEsol+U, on the crystal as relaxed in PBEsol+U, with a U of 6.2 eV on Ni, so the longitudinal modes and the highest frequency are less sure than the rest.", "The optical frequencies at Γ are without the shift of the longitudinal modes.", "On a superlattice under 10 Å across the displacements may be off by 5% or more, since it has few of the long waves on which they rest.", "The sums over the modes are given whether or not the crystal survives to each temperature, and leave out anharmonicity, thermal expansion and the spins' part.", "An instability between the calculated wavevectors could be missed, as could a weak one to a uniform strain.", "The Debye temperature is that of a Debye spectrum with the same mean frequency, and can lie far from the usual one, which rests on the sound waves.", "The dispersion's lines are in the reciprocal axes of the conventional cell, and run from Γ up to the wave that doubles the primitive cell. A point with * is interpolated, which is least sure for the lowest branches, and can make a real mode imaginary. At ζ = 0 the longitudinal modes have their shift for that direction. On a superlattice under 10 Å across, a low mode with * can be off by half or more, as one was in our test of HfVGe.", "Wavevectors q are in the reciprocal axes of the conventional cell.", "The remaining notes are on the crystal's structure and ground state.", "In our tests on five chlorides and bromides, the gap in r²SCAN with a U was up to 1.5 eV too narrow. We have tested no fluoride, whose gap may be several eV too narrow.", "r²SCAN+U can choose the wrong magnetic order, or give one to a crystal that really has none."], "structure": {"cell": {"a": 4.914, "c": 13.203}, "sites": [["Ni", "3a", 0, 0, 0], ["Ge", "3b", 0, 0, 0.5], ["F", "18f", 0.0212, 0.382, 0.2454]], "relaxed_in": "r²SCAN+U (U = 2.4 eV on Ni)", "starting_structure": "a calculated one, made by putting other elements into a structure from the Materials Project or the Crystallography Open Database and relaxing it with the learned potential PET-OMat"}, "values": {"has_imaginary_modes": false, "highest_frequency_cm-1": 697, "optical_frequencies_at_gamma_cm-1": [145, 145, 200, 200, 209, 224, 244, 244, 283, 329, 352, 352, 360, 375, 375, 484, 484, 598, 602, 602, 663], "highest_longitudinal_frequency_at_gamma_cm-1": 694, "frequencies_at_zone_boundary_cm-1": {"q = (0, 1/2, 1)": [85, 86, 127, 142, 150, 182, 196, 201, 205, 243, 261, 295, 299, 328, 355, 370, 397, 426, 485, 584, 600, 603, 609, 648], "q = (1/2, 0, 1/2)": [108, 121, 124, 126, 142, 159, 211, 217, 233, 242, 282, 290, 318, 318, 358, 359, 380, 391, 501, 506, 588, 592, 660, 684], "q = (0, 0, 3/2)": [118, 118, 123, 123, 157, 163, 224, 224, 231, 231, 267, 291, 351, 351, 351, 357, 360, 360, 504, 504, 590, 590, 660, 697]}, "dispersion_cm-1": {"(ζ, 0, 0)": {"ζ = 0": [0, 0, 0, 145, 145, 200, 208, 209, 224, 244, 267, 283, 329, 352, 352, 360, 375, 414, 484, 484, 598, 602, 663, 686], "ζ = 3/8*": [80, 95, 123, 133, 142, 172, 202, 220, 226, 246, 267, 292, 316, 332, 346, 367, 377, 408, 495, 508, 592, 598, 659, 677], "ζ = 3/4*": [76, 114, 126, 138, 151, 172, 194, 223, 229, 243, 264, 292, 318, 340, 350, 367, 376, 395, 505, 508, 590, 602, 656, 675], "ζ = 9/8*": [80, 96, 129, 135, 144, 179, 205, 215, 233, 245, 259, 301, 325, 348, 350, 362, 370, 384, 494, 510, 593, 597, 659, 686], "ζ = 3/2": [85, 86, 127, 142, 150, 182, 196, 201, 205, 243, 261, 295, 299, 328, 355, 370, 397, 426, 485, 584, 600, 603, 609, 648]}, "(ζ, ζ, 0)": {"ζ = 0": [0, 0, 0, 145, 145, 200, 208, 209, 224, 244, 267, 283, 329, 352, 352, 360, 375, 414, 484, 484, 598, 602, 663, 686], "ζ = 1/6*": [56, 87, 96, 136, 144, 185, 201, 213, 232, 241, 279, 286, 320, 328, 357, 366, 368, 412, 494, 498, 591, 602, 661, 679], "ζ = 1/4*": [81, 117, 125, 132, 145, 166, 192, 212, 236, 245, 278, 289, 312, 324, 347, 362, 383, 410, 503, 508, 589, 603, 657, 670], "ζ = 1/3*": [101, 113, 122, 144, 150, 161, 188, 202, 240, 245, 266, 288, 311, 329, 341, 362, 398, 409, 499, 530, 592, 605, 652, 653], "ζ = 1/2": [85, 86, 127, 142, 150, 182, 196, 201, 205, 243, 261, 295, 299, 328, 355, 370, 397, 426, 485, 584, 600, 603, 609, 648]}, "(0, 0, ζ)": {"ζ = 0": [0, 0, 0, 145, 145, 200, 200, 224, 228, 244, 244, 329, 335, 352, 352, 360, 375, 375, 484, 484, 602, 602, 663, 694], "ζ = 3/8*": [37, 37, 51, 145, 145, 202, 202, 209, 241, 244, 244, 323, 337, 351, 351, 361, 373, 373, 487, 487, 600, 600, 663, 694], "ζ = 3/4*": [70, 70, 97, 142, 142, 193, 206, 206, 243, 243, 253, 312, 341, 350, 350, 361, 368, 368, 494, 494, 596, 596, 662, 695], "ζ = 9/8*": [98, 98, 133, 135, 135, 178, 215, 215, 239, 239, 262, 299, 347, 350, 350, 360, 363, 363, 501, 501, 592, 592, 661, 696], "ζ = 3/2": [118, 118, 123, 123, 157, 163, 224, 224, 231, 231, 267, 291, 351, 351, 351, 357, 360, 360, 504, 504, 590, 590, 660, 697]}}, "density_of_states": {"bin_width_cm-1": 40, "percent_of_modes": [0, 2, 7, 12, 7, 10, 8, 8, 10, 9, 3, 0, 6, 2, 5, 4, 7, 1]}, "mean_frequency_cm-1": 328, "mean_frequency_by_element_cm-1": {"Ni": 230, "Ge": 318, "F": 347}, "debye_temperature_of_the_mean_frequency_K": 630, "widest_gap_cm-1": 58, "branch_groups": [{"branches": 18, "range_cm-1": [0, 426], "kinetic_energy_percent": {"F": 71, "Ni": 16, "Ge": 13}}, {"branches": 6, "range_cm-1": [484, 697], "kinetic_energy_percent": {"F": 88, "Ge": 11}}], "zero_point_energy_meV_per_atom": 61.1, "vibrational_free_energy_meV_per_atom": {"50 K": 61, "100 K": 59, "200 K": 50, "298 K": 33, "600 K": -57, "1000 K": -233}, "vibrational_entropy_J_per_K_mol_atoms": {"50 K": 1.1, "100 K": 4.8, "200 K": 13.3, "298 K": 20.5, "600 K": 35.8, "1000 K": 48.0}, "isochoric_heat_capacity_J_per_K_mol_atoms": {"50 K": 2.8, "100 K": 8.4, "200 K": 16.1, "298 K": 19.8, "600 K": 23.4, "1000 K": 24.4}, "isochoric_specific_heat_at_298_K_J_per_g_K": 0.646, "mean_on_site_force_constant_N_per_m": {"Ni": 220, "Ge": 591, "F": 170}, "rms_displacement_along_one_axis_at_298_K_Å": {"Ni": 0.077, "Ge": 0.071, "F": 0.1}, "rms_displacement_along_one_axis_at_0_K_Å": {"Ni": 0.04, "Ge": 0.035, "F": 0.06}, "rms_displacement_by_axis_at_298_K_Å": {"Ni": {"c": 0.075, "perpendicular to c": 0.078}, "Ge": {"c": 0.067, "perpendicular to c": 0.072}, "F": {"c": 0.102, "perpendicular to c": 0.099}}}, "ground_state": {"method": "r²SCAN+U", "program": "dft", "energy_above_hull_meV_per_atom": 0, "magnetic_order": "antiferromagnetic"}, "notes_on_the_results": {"notes": ["The zone's boundary is listed only where a wave doubles the cell. The softest mode there has 38% of its kinetic energy on F, 33% on Ge and 29% on Ni.", "The forces are those of its calculated antiferromagnetic order at 0 K."]}, "run_times": {"this_property": ["r²SCAN+U single point (16 atoms, 64 k-points, spin-polarised): 19 s on 4 vCPUs (AMD EPYC).", "r²SCAN+U single point, 42 runs (spin-polarised): from 9 s (16 atoms, 64 k-points) to 25 s (32 atoms, 32 k-points) on 16 vCPUs (AMD EPYC), summing to 12 min.", "PBEsol+U single point (16 atoms, 50 k-points, spin-polarised): 8 s on 4 vCPUs (AMD EPYC).", "PBEsol+U single point (16 atoms, 242 k-points, spin-polarised): 9 s on 16 vCPUs (AMD EPYC).", "PBEsol+U relaxation (16 atoms, 50 k-points, spin-polarised, 7 steps): 14 s on 4 vCPUs (AMD EPYC).", "PBEsol+U single point with band energies, 2 runs (16 atoms, 242 k-points, spin-polarised): 9 s (bands at 50 k-points) and 13 s (bands at 79 k-points) on 16 vCPUs (AMD EPYC).", "PBEsol+U DFPT permittivity and Born charges with their ground state (16 atoms, 50 k-points, further k-points of its own for the field's response, spin-polarised): 18 s on 16 vCPUs (AMD EPYC).", "phonopy, phonon spectrum and thermal properties from given force constants (8 atoms): 5 s on 4 vCPUs (AMD EPYC).", "phonopy, phonon density of states from given force constants (8 atoms): 4 s on 4 vCPUs (AMD EPYC).", "phonopy, phonon dispersion from given force constants (8 atoms): 2 s on 4 vCPUs (AMD EPYC).", "Together these used 3.4 vCPU-hours."]}}